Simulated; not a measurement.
{"material": "amorphous As₄₈Si₈Se₂₆Te₁₈", "family": "selector and phase-change alloys", "design": {"base": "As", "second": "Se", "second_percent": 26, "third": "Te", "third_percent": 18, "fourth": "Si", "fourth_percent": 8}, "nominal_atomic_percent": {"As": 48.0, "Se": 26.0, "Si": 8.0, "Te": 18.0}, "method": "One cell of this glass, which learned potentials quenched from the melt and DFT then relaxed. One cell's values scatter about the glass's. The melts were cooled under a load, which was chosen to bring six trial glasses near their measured densities. So fast a quench leaves more disorder than a real glass has, and the composition may really crystallise or unmix. VASP then calculated the cells in r²SCAN+rVV10 at one k-point, without spin. A cell counts as relaxed if no force is over 0.15 eV/Å. A learned potential proposes how the ions follow a strain or a field, and directions in which it slides are pinned. That can leave one cell's modulus a fifth too high. The moduli are Voigt's averages, an upper bound. Neighbours are counted within 0.4 Å of the sum of their covalent radii but not across four-membered rings, and their means are over the atoms. The mean bond length averages each kind of bond's median. The formation energy is from the elements' crystals and molecules, whose runs had their own cutoff and k-meshes, with no correction. The electrons' responses are plain r²SCAN's. The spectrum is of independent electrons on a finer mesh, with the empty bands raised by HSE06's shift. Tauc's line is fitted where α is 100,000 to 400,000 per cm. The index is at 1550 nm, from that spectrum alone. The index leaves out the defects' absorption, below the Tauc gap or under 0.25 eV in r²SCAN. A nearly gapless cell's index can be a fifth from the others'.", "check_against_measurements": {"summary": "Against measurements on chalcogenide films and glasses, this method's mean error, and its root-mean-square error in a change, were: density 3% low and 4% (32 cases, and 1 with no value); Young's modulus 14% low and 20% (32 cases); index 7% high and 11% (18 cases); dielectric constant κ 4% high and 24% (8 cases, and 2 with no value); Tauc gap 22% low and 29% (27 cases). Over amorphous materials of all sorts, they were 1% high and 2% for 50 bond lengths, and 1% high and 13% for 53 coordination numbers. Between like materials the Tauc gap did no better than predicting no change. There were too few cases to judge dielectric constant κ. No formation energy or thermal conductivity was compared.", "properties": {"density": {"bar": "met", "least_change_taken_as_resolved": "10%"}, "Young's modulus": {"bar": "missed, with an error in a change of 20%, against a bar of 13% and 44% for predicting no change", "least_change_taken_as_resolved": "22%"}, "refractive index": {"bar": "missed, with an error in a change of 11%, against a bar of 3.5% and 22% for predicting no change", "least_change_taken_as_resolved": "13%"}, "mean bond length": {"bar": "missed, with an error in a change of 2.7% among films, against a bar of 2% and 22% for predicting no change", "least_change_taken_as_resolved": "4%"}, "mean coordination number": {"bar": "missed, with an error in a change of 13% (15% among films), against a bar of 10% and 69% for predicting no change", "least_change_taken_as_resolved": "17%"}}, "failed": {"Tauc gap, between like materials": "an error in a change of 29%, against a bar of 9% and 24% for predicting no change"}}, "atoms_in_the_cell": {"As": 48, "Se": 26, "Si": 8, "Te": 18}, "density_g_per_cm3": 4.615, "youngs_modulus_gpa": 18.73, "mean_coordination": 2.64, "mean_bond_length_angstrom": 2.481, "formation_energy_ev_per_atom": -0.017, "bulk_modulus_gpa": 14.887, "shear_modulus_gpa": 7.258, "failures": [], "structure_from_the_learned_potential": {"cubic_cell_side_angstrom": 14.306, "positions_angstrom": {"As": [[8.12, 7.399, 4.216], [5.861, 5.008, 5.594], [0.22, 6.616, 0.837], [4.193, 12.19, 13.245], [9.738, 8.362, 1.271], [13.691, 1.072, 8.185], [11.376, 1.853, 0.77], [5.509, 11.589, 0.975], [13.658, 1.671, 5.765], [5.841, 6.59, 3.711], [5.816, 2.989, 3.034], [12.418, 5.758, 1.779], [4.034, 8.129, 4.582], [0.417, 8.265, 2.713], [12.826, 0.383, 13.796], [3.616, 11.11, 2.571], [8.08, 0.54, 5.198], [11.52, 0.148, 11.727], [0.568, 3.835, 6.156], [4.16, 8.084, 7.088], [13.425, 11.581, 3.937], [5.093, 4.109, 8.789], [12.955, 7.133, 9.496], [1.183, 0.121, 5.04], [8.184, 2.442, 3.594], [12.974, 10.822, 9.942], [2.19, 1.857, 3.615], [0.666, 8.248, 8.49], [8.183, 9.517, 2.893], [8.19, 13.16, 8.625], [9.11, 11.667, 10.398], [12.991, 6.931, 3.932], [4.529, 13.191, 7.153], [10.641, 2.449, 11.25], [0.193, 13.022, 7.898], [6.657, 5.847, 0.641], [12.103, 12.233, 7.968], [2.858, 3.387, 5.387], [3.563, 8.793, 1.563], [5.347, 1.168, 6.74], [10.947, 3.588, 13.368], [9.25, 14.021, 12.696], [6.844, 11.181, 11.184], [4.203, 13.287, 9.563], [5.921, 10.039, 9.231], [9.378, 0.434, 0.724], [6.505, 13.542, 10.469], [13.685, 8.136, 13.358]], "Se": [[13.161, 3.68, 2.773], [13.278, 4.159, 12.944], [4.338, 7.74, 11.067], [5.076, 10.313, 4.323], [9.898, 10.398, 4.439], [6.417, 3.417, 0.717], [11.415, 0.223, 8.351], [1.385, 1.463, 11.446], [8.953, 6.045, 1.412], [7.173, 5.74, 12.574], [13.395, 10.162, 1.943], [7.278, 13.125, 3.664], [0.771, 7.065, 11.627], [5.716, 9.203, 0.525], [8.403, 1.862, 11.989], [2.245, 9.408, 13.899], [7.734, 8.305, 6.49], [10.408, 14.15, 4.9], [0.007, 13.615, 3.031], [1.626, 2.41, 0.432], [4.164, 3.907, 11.013], [3.564, 5.8, 13.89], [11.559, 7.118, 12.728], [6.803, 5.858, 9.114], [8.709, 9.27, 13.572], [3.737, 10.933, 9.621]], "Si": [[9.498, 12.494, 3.643], [2.489, 0.791, 13.382], [2.738, 7.551, 12.667], [10.523, 9.086, 12.188], [0.132, 5.014, 4.129], [6.164, 6.783, 7.131], [14.298, 2.132, 13.156], [4.962, 5.758, 12.039]], "Te": [[0.577, 12.506, 10.459], [2.272, 6.317, 7.6], [9.629, 9.09, 9.786], [6.697, 1.994, 8.848], [11.765, 4.325, 7.09], [1.213, 10.688, 5.298], [4.478, 0.664, 3.048], [10.493, 12.446, 1.354], [12.04, 11.096, 12.408], [13.537, 9.084, 6.474], [13.219, 4.497, 9.455], [2.436, 5.4, 3.257], [11.005, 7.01, 7.698], [8.349, 4.134, 5.613], [6.706, 11.587, 7.151], [4.965, 0.456, 13.2], [2.905, 1.69, 7.607], [1.768, 12.809, 14.135]]}}, "structure_relaxed_by_dft": {"cubic_cell_side_angstrom": 14.326, "positions_angstrom": {"As": [[8.115, 7.423, 4.12], [6.101, 4.896, 5.569], [0.064, 6.641, 0.913], [4.071, 12.021, 13.226], [9.724, 8.445, 1.194], [13.754, 1.089, 8.125], [11.247, 1.71, 1.02], [5.436, 11.568, 0.967], [13.688, 1.665, 5.683], [5.838, 6.543, 3.715], [5.786, 3.018, 2.994], [12.274, 5.899, 1.962], [4.033, 8.046, 4.636], [0.427, 8.313, 2.747], [12.853, 0.365, 14.079], [3.563, 11.032, 2.57], [7.936, 0.527, 5.238], [11.78, 0.221, 11.885], [0.53, 3.833, 6.191], [4.31, 7.997, 7.107], [13.6, 11.607, 4.025], [5.098, 4.144, 8.719], [13.163, 7.329, 9.623], [1.266, 0.171, 5.102], [8.131, 2.266, 3.482], [12.981, 10.828, 9.923], [2.125, 2.015, 3.673], [0.932, 8.386, 8.632], [8.123, 9.557, 2.799], [8.194, 13.248, 8.5], [9.137, 11.819, 10.361], [13.026, 7.063, 4.073], [4.505, 13.121, 7.062], [10.88, 2.531, 11.453], [0.156, 13.048, 7.768], [6.657, 5.926, 0.608], [12.064, 12.276, 7.957], [2.881, 3.515, 5.454], [3.579, 8.709, 1.569], [5.237, 1.112, 6.573], [10.826, 3.502, 13.696], [9.472, 13.908, 12.602], [6.857, 11.452, 11.218], [4.153, 13.371, 9.462], [5.96, 10.113, 9.358], [9.241, 0.348, 0.618], [6.51, 13.736, 10.318], [13.616, 8.113, 13.386]], "Se": [[12.976, 3.79, 2.937], [13.128, 4.169, 13.396], [4.282, 7.698, 11.082], [5.058, 10.256, 4.329], [9.831, 10.378, 4.399], [6.473, 3.498, 0.698], [11.491, 0.258, 8.478], [1.084, 1.596, 11.538], [8.972, 6.12, 1.345], [7.18, 5.7, 12.572], [13.432, 10.22, 1.999], [7.171, 13.098, 3.728], [0.709, 6.817, 11.826], [5.714, 9.189, 0.519], [8.651, 1.582, 11.495], [2.175, 9.287, 13.97], [7.828, 8.28, 6.452], [10.261, 14.096, 5.033], [0.295, 13.558, 3.059], [1.742, 2.322, 0.49], [4.22, 3.835, 10.955], [3.604, 5.704, 13.889], [11.492, 7.142, 12.665], [6.861, 5.864, 9.166], [8.672, 9.286, 13.503], [3.76, 10.997, 9.686]], "Si": [[9.39, 12.491, 3.684], [2.329, 0.721, 13.293], [2.719, 7.45, 12.711], [10.491, 9.127, 12.116], [0.075, 5.074, 4.195], [6.322, 6.709, 7.116], [14.237, 2.186, 13.446], [4.968, 5.701, 12.013]], "Te": [[0.594, 12.53, 10.338], [2.329, 6.349, 7.681], [9.627, 9.239, 9.7], [6.818, 2.166, 8.425], [11.843, 4.346, 7.476], [1.382, 10.637, 5.28], [4.383, 0.801, 2.851], [10.36, 12.432, 1.386], [11.984, 11.151, 12.363], [13.763, 9.09, 6.606], [13.661, 4.747, 9.55], [2.365, 5.388, 3.194], [11.173, 7.056, 7.816], [8.627, 4.243, 5.157], [6.7, 11.569, 7.178], [4.78, 0.274, 13.012], [2.964, 1.833, 7.706], [1.616, 12.728, 13.994]]}}, "run_times": ["melt and quench on a learned NEP in LAMMPS, and an anneal on PET-MAD-S 1.6, 6 runs (100 atoms): 1,048 to 1,496 s each on 4 vCPUs (AMD EPYC).", "r²SCAN+rVV10 relaxation in VASP, 6 runs (100 atoms): 528 to 1,091 s each on 16 vCPUs (AMD EPYC, Intel Xeon).", "r²SCAN response to a field in VASP, 4 runs (100 atoms): 1,435 to 3,596 s each on 16 vCPUs (AMD EPYC, Intel Xeon).", "r²SCAN+rVV10 force constants in VASP, 4 runs (100 atoms): 399 to 676 s each on 16 vCPUs (AMD EPYC, Intel Xeon).", "r²SCAN+rVV10 elastic constants in VASP, 6 runs (100 atoms): 645 to 1,472 s each on 16 vCPUs (AMD EPYC, Intel Xeon).", "HSE06 levels in VASP, 4 runs (100 atoms): 177 to 246 s each on 16 vCPUs (AMD EPYC).", "r²SCAN optical spectrum in VASP, 4 runs (100 atoms): 398 to 810 s each on 16 vCPUs (AMD EPYC, Intel Xeon)."]}